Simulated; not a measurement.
{"formula": "BP", "space_group": "P6_3mc", "property": "phonon-limited carrier mobility", "of": {"carriers": "electrons"}, "method": {"name": "Iterated Boltzmann equation with all phonons and electron–phonon matrix elements in PBEsol at the structure given, dipoles and quadrupoles included, on bands that our own script fitted to HSE06's, without spin–orbit coupling", "program": "ABINIT 10.8.3, and our DFT code for HSE06's bands", "known_error": "It leaves out defects, dopants and two-phonon scattering, and in our tests on ten mobilities it gave 0.7 to 3.2 times the measured value, and typically 1.7 times."}, "notes": ["The conductivity mass is the harmonic mean over three axes.", "Values without an axis are means over directions.", "The acoustic phonons' share is that of the resistivity's mean over directions, on the coarser mesh of wavevectors.", "The remaining notes are on the crystal's structure and ground state.", "A real form can lie above another if it is made at high pressure or temperature. DFT can also misrank two forms, as r²SCAN puts rutile above anatase, and hcp Co above bcc.", "The gap in r²SCAN is typically 20 to 30% too narrow, by our tests."], "caution": "Some of these results are doubtful; see the notes after them.", "structure": {"cell": {"a": 3.191, "c": 5.295}, "sites": [["B", "2b", "1/3", "2/3", 0], ["P", "2b", "1/3", "2/3", 0.3742]], "relaxed_in": "r²SCAN", "starting_structure": "a calculated one from the Materials Project"}, "values": {"drift_mobility_300K_cm2_per_V_s": 3700, "drift_mobility_by_axis_300K_cm2_per_V_s": {"a": 2900, "c": 5100}, "weighted_mobility_300K_cm2_per_V_s": 1500, "diffusion_coefficient_300K_cm2_per_s": 96, "momentum_relaxation_time_300K_fs": 690, "acoustic_branches_share_of_resistance_to_nearest_5_percent": 60, "conductivity_mass_300K_in_electron_masses": 0.33, "conductivity_mass_by_axis_300K_in_electron_masses": {"a": 0.41, "c": 0.24}, "density_of_states_mass_of_all_valleys_300K_in_electron_masses": 0.54, "effective_density_of_states_300K_1e19_per_cm3": 1.0, "modelled_seebeck_coefficient_at_1e18_per_cm3_300K_microvolt_per_K": -360, "modelled_highest_power_factor_300K_microwatt_per_cm_K2": 140, "electronic_permittivity": 8.3, "static_permittivity": 8.4}, "ground_state": {"method": "r²SCAN", "program": "our DFT code", "energy_above_hull_meV_per_atom": 14, "magnetic_order": "none"}, "notes_on_the_results": {"notes": ["The electrons lie in two valleys at K. The band's next minimum is 0.20 eV further from the gap, in three valleys at M.", "The permittivities are PBEsol's, with its gap widened by 0.82 eV, as much as HSE06 widens it between PBEsol's edges. The atoms' motion adds next to nothing to the permittivity, so the optical phonons set up almost no electric field.", "The Seebeck coefficient and the power factor are from a model with these carriers alone, in which the conductivity is a power of the energy, fitted to the Boltzmann equation's solution. The power factor is the highest within the doping that the model covers, at about 9 × 10¹⁸ per cm³. The model leaves out scattering by dopants, screening by their carriers, and phonon drag. In our tests on 19 samples of seven crystals, within the doping that it covers, it gave 0.3 to 1.4 times the measured Seebeck coefficients, and typically 0.8 times. It gave 1.2 to 6 times four measured power factors. With a third as many wavevectors the power factor is 12% higher.", "With PBEsol's own bands (conductivity mass 0.35 mₑ) and electronic permittivity (9.3), the mobility would be about the same. With a third as many wavevectors for the carriers, the mobility is 7% higher. That is for the mean. The coarser mesh gives 3,100 in the basal plane and 5,600 along c.", "The remaining notes are on the crystal's structure and ground state.", "The crystal lies 14 meV per atom above another structure of this formula, a measured one (COD 1541726) in space group F-43m."]}, "run_times": {"this_property": ["ABINIT, PBEsol search for band valleys with its ground state (4 atoms): 54 s on 32 vCPUs (AMD EPYC).", "ABINIT, PBEsol DFPT electron–phonon coupling with its ground state and iterative Boltzmann mobilities (4 atoms, 75-point q-mesh, k-meshes up to 68×68×44 near the band edge): 15 min on 60 vCPUs (AMD EPYC)."]}}